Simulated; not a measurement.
{"formula": "LaMg3Zn", "space_group": "P2_1/m", "property": "relaxed structure and formation energy", "method": {"name": "r²SCAN", "program": "dft", "known_error": "On alloys and other crystals with few anions or none in our tests, it missed measured formation enthalpies by 0.05 eV per atom and volumes by 1.5% on average. Its competing phases and elements may have used any of our builds. Put on one zero, their energies agreed within 0.13 meV per atom in nine of ten, but about one magnetic run in fifty ended in another state."}, "notes": ["A learned potential took the relaxation's first steps, and DFT finished it. No distortion of lower symmetry was looked for, except any that an order of spins or orbitals brings, so the crystal may be unstable against one.", "The hull is built from a list of measured and predicted phases of these elements, in the same method. Most of those were relaxed by a learned potential and then loosely by DFT, which in a few left the potential's cell as it was.", "The states at the Fermi level are averaged over about 0.1 eV.", "A label such as Mg1 counts that element's sites, in the structure's order.", "The formation energy is relative to double hcp La, hcp Mg and hcp Zn.", "Our list of phases has no other structure of this formula, so none was compared."], "structure": {"cell": {"a": 5.969, "b": 5.981, "c": 7.494, "beta": 112.8}, "sites": [["La", "2e", 0.209, 0.25, 0.1258], ["Mg", "2e", 0.6628, 0.25, 0.6089], ["Mg", "4f", 0.2135, 0.0057, 0.693], ["Zn", "2e", 0.6256, 0.25, 0.9624]], "relaxed_in": "r²SCAN", "before_relaxation": {"source": "a calculated one from the Alexandria database", "space_group": "P2_1/m", "cell": {"a": 5.948, "b": 6.028, "c": 7.53, "beta": 112.73}, "sites": [["La", "2e", 0.2121, 0.25, 0.1256], ["Mg", "2e", 0.6674, 0.25, 0.6082], ["Mg", "4f", 0.2113, 0.0057, 0.6952], ["Zn", "2e", 0.6287, 0.25, 0.9608]]}}, "values": {"formation_energy_eV_per_atom": -0.135, "energy_above_hull_meV_per_atom": 72, "cohesive_energy_eV_per_atom": 2.24, "band_gap_eV": 0.0, "states_at_fermi_level_per_eV_per_atom": 0.75, "unenhanced_sommerfeld_coefficient_mJ_per_K2_per_mol_of_atoms": 1.78, "density_g_per_cm3": 3.73, "volume_Å3_per_atom": 24.66, "magnetic_order": "none", "dimensions_of_bonding": 3, "is_polar": false, "nearest_neighbours_Å": {"Mg–Zn": 2.74, "La–Zn": 3.17}, "neighbours": {"La": "4 Zn (1 at 3.17, 1 at 3.21 and 2 at 3.30 Å), 9 Mg at 3.51 to 3.63 Å and 2 La at 3.88 Å", "Mg1": "1 Zn at 2.74 Å, 8 Mg at 3.05 to 3.60 Å and 3 La (2 at 3.51 and 1 at 3.58 Å)", "Mg2": "2 Zn at 2.83 and 2.90 Å, 6 Mg at 2.92 to 3.43 Å and 3 La (1 at 3.53, 1 at 3.57 and 1 at 3.63 Å)", "Zn": "5 Mg (1 at 2.74, 2 at 2.83 and 2 at 2.90 Å) and 4 La (1 at 3.17, 1 at 3.21 and 2 at 3.30 Å)"}, "shortest_distances_of_other_pairs_Å": {"Zn–Zn": 3.49}, "lowest_mixture_of_other_formulas": [{"formula": "LaMgZn2", "space_group": "Fm-3m", "share_of_atoms": 0.4, "formation_energy_eV_per_atom": -0.341, "structure_is_from": "the Materials Project"}, {"formula": "La2Mg17", "space_group": "P6_3/mmc", "share_of_atoms": 0.345, "formation_energy_eV_per_atom": -0.093, "structure_is_from": "the Materials Project"}, {"formula": "LaMg3", "space_group": "Fm-3m", "share_of_atoms": 0.255, "formation_energy_eV_per_atom": -0.152, "structure_is_from": "the Materials Project"}], "energy_above_that_mixture_meV_per_atom": 72}, "notes_on_the_results": {"notes": ["No lower state came from starting with parallel or opposed spins."]}, "run_times": {"relaxation_and_ground_state": ["The learned potential PET-MAD, first guess at the structure, which DFT may not use (10 atoms): 16 s on 4 vCPUs (Intel Xeon).", "r²SCAN single point, 4 runs (10 atoms): from 10 s (144 k-points, light settings) to 33 s (48 k-points, spin-polarised) on 4 vCPUs (Intel Xeon), summing to 69 s.", "r²SCAN single point, 9 runs: from 5 s (10 atoms, 350 k-points) to 12 s (20 atoms, 72 k-points, spin-polarised, light settings) on 16 vCPUs (AMD EPYC), summing to 86 s.", "r²SCAN relaxation (10 atoms, 160 k-points, 6 steps): 10 s on 16 vCPUs (AMD EPYC).", "r²SCAN single point with band energies (10 atoms, 192 k-points, bands at 272 k-points): 10 s on 16 vCPUs (AMD EPYC).", "Together these used 34 vCPU-minutes."]}}